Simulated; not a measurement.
{"formula": "HfZr3Se8", "space_group": "R-3m", "property": "one free layer's structure and bands, and the energy to peel it off the crystal", "method": {"name": "r²SCAN+rVV10, with HSE06 for the gap that is marked so", "program": "dft", "known_error": "In our tests its exfoliation energies lay within the wide scatter of measurements for three crystals and 35% under the one measurement for a fourth, the gaps of 11 monolayers were on average a fifth narrower than tunnelling spectra give on a substrate (which itself narrows them), and the ionisation energies of three dichalcogenides were within 0.15 eV of the usual values on a substrate, so that with the narrow gaps their affinities came out 0.4 to 0.6 eV too large, while wide-gap BN's ionisation energy was 1.5 eV too small. Those tests were all without HSE06."}, "notes": ["The layer's other figures leave out spin–orbit coupling.", "The shortest contact between the crystal's layers is Se–Se.", "The layer was relaxed with about 14 Å of vacuum between its images, keeping its symmetry, and wasn't tested for distortions or unstable vibrations. Its cell is converged to about 0.3% by its stress, with any steps made between relaxations in fixed cells.", "The space group and the ground state are the bulk crystal's, as are the sizes of the errors in the later notes, though their warnings about the method hold for the layer too.", "The remaining notes are on the crystal's structure and ground state.", "With spin–orbit coupling a gap in r²SCAN+rVV10 is usually too narrow, so it needn't be nearer the real one than the gap without."], "caution": "Some of these results are doubtful; see the notes after them.", "structure": {"free_layer": {"layer_group_in_its_standard_setting": "p-3m1", "cell": {"a": 7.564, "b": 7.564, "gamma": 120.0}, "columns": ["element", "x", "y", "height_Å"], "atoms": [["Hf", 0.0, 0.0, 0.0], ["Zr", 0.0, 0.5, 0.0], ["Zr", 0.5, 0.0, 0.0], ["Zr", 0.5, 0.5, 0.0], ["Se", 0.3333, 0.6667, -1.569], ["Se", 0.3307, 0.1653, -1.563], ["Se", 0.8347, 0.1653, -1.563], ["Se", 0.8347, 0.6693, -1.563], ["Se", 0.1653, 0.3307, 1.563], ["Se", 0.1653, 0.8347, 1.563], ["Se", 0.6693, 0.8347, 1.563], ["Se", 0.6667, 0.3333, 1.569]], "relaxed_in": "r²SCAN+rVV10"}, "bulk_crystal": {"cell": {"a": 7.564, "c": 19.052}, "sites": [["Hf", "3a", 0, 0, 0], ["Zr", "9e", 0.5, 0, 0], ["Se", "6c", 0, 0, 0.251], ["Se", "18h", 0.1653, 0.8347, 0.082]], "relaxed_in": "r²SCAN+rVV10", "starting_structure": "a calculated one from the Alexandria database"}}, "values": {"exfoliation_energy_meV_per_Å2": 16.6, "exfoliation_energy_meV_per_atom": 68, "exfoliation_energy_from_a_better_stacking_meV_per_Å2": 18.9, "layer_band_gap_eV": 0.82, "layer_gap_is_direct": true, "layer_valence_top_at": "Γ", "layer_conduction_bottom_at": "Γ", "layer_band_gap_hse06_eV": 1.17, "layer_band_gap_with_spin_orbit_eV": 0.66, "layer_ionisation_energy_eV": 5.96, "layer_electron_affinity_eV": 5.15, "layer_magnetic_order": "none", "layer_thickness_between_outermost_nuclei_Å": 3.14, "layer_strain_when_freed_percent": 0.0, "layer_spacing_in_the_crystal_Å": 6.35, "shortest_contact_between_layers_Å": 3.88}, "ground_state": {"method": "r²SCAN+rVV10", "program": "dft", "energy_above_hull_meV_per_atom": 10, "magnetic_order": "none"}, "notes_on_the_results": {"notes": ["By an estimate from runs of rigid layers, the crystal would gain 2.4 meV/Å² by sliding its layers to another stacking.", "Where the edges lie is less sure than the gap, since other valleys may come close.", "In HSE06, by the DFT code, at the same positions and without spin–orbit coupling, the layer's gap is 1.17 eV, direct or nearly so. The crystal's gap in HSE06 is 0.89 eV.", "In the DFT code's r²SCAN+rVV10, the layer's gap is 0.66 eV with spin–orbit coupling and 0.82 eV without.", "The remaining notes are on the crystal's structure and ground state.", "The crystal's relaxation began in space group C2/m with 12 atoms in the primitive cell, and ended within 0.03 Å of the higher symmetry of space group R-3m.", "At its size, the gap in r²SCAN+rVV10 is typically 20 to 40% too narrow, by our tests, and can be under half the real one."]}, "run_times": {"this_property": ["r²SCAN+rVV10 single point, 7 runs (12 atoms): from 14 s (16 k-points, cell with vacuum) to 42 s (96 k-points) on 4 vCPUs (AMD EPYC), summing to 3.5 min.", "r²SCAN+rVV10 single point, 4 runs (12 atoms, 96 k-points): 13 to 16 s each on 16 vCPUs (AMD EPYC), summing to 56 s.", "r²SCAN+rVV10 relaxation in a fixed cell, 2 runs (12 atoms, 16 k-points, cell with vacuum): 10 s (2 steps) and 13 s (4 steps) on 16 vCPUs (AMD EPYC).", "r²SCAN+rVV10 single point with band energies, 2 runs (12 atoms, 16 k-points, bands at 46 k-points, cell with vacuum): 16 to 23 s each on 16 vCPUs (AMD EPYC).", "r²SCAN+rVV10 single point with band energies, 2 runs (12 atoms, 16 k-points, bands at 8 k-points, cell with vacuum): 22 to 24 s each on 4 vCPUs (AMD EPYC).", "HSE06 single point (12 atoms, 18 k-points, cell with vacuum): 23 s on 32 vCPUs (AMD EPYC).", "HSE06 single point with band energies (12 atoms, 48 k-points, bands at 2 k-points): 46 s on 16 vCPUs (AMD EPYC).", "r²SCAN+rVV10+SOC single point with band energies, 2 runs (12 atoms, 36 k-points, cell with vacuum): 28 s (bands at 9 k-points) and 29 s (with a search for the band edges over many further k-points) on 16 vCPUs (AMD EPYC).", "Together these used 88 vCPU-minutes."]}}